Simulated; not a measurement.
{"formula": "Ca2AuGa3Al4", "space_group": "P-4m2", "property": "optical response and colour of a metal", "method": {"name": "r²SCAN", "program": "dft", "known_error": "In our tests on 21 metals, its reflectance near 633 nm missed the measured one by 4 percentage points in the median, but by 19 to 28 in copper, TiN and AuAl₂, and in an earlier test by 38 in VN."}, "notes": ["The spectrum is that of independent particles, without local fields or spin–orbit coupling. The free electrons' damping isn't calculated, but taken as 0.1 eV. The transitions between bands are smeared by 0.1 eV, and their lifetimes, which would smooth peaks and dips, are left out.", "A reflectance is a flat surface's at normal incidence, and the colour is that of its mirror reflection in daylight. They and ε are means over polarisations. The film is free-standing and has that mean ε, and the sunlight is AM1.5G. The sphere is far smaller than the wavelength, and a value for a range is a mean over photon energy. The dip is the lowest clear local minimum from 390 to 750 nm, and its place is only rough.", "The lowest plasmon is taken as the first energy at which ε₁ rises through zero with an ε₂ under 2, or under 5 if that zero is sharp. The strongest peak of energy loss can lie far higher. Over 8 eV ε₁ often grazes zero, so the plasmon can be many eV wide, and another zero could have counted. Its energy hasn't been tested against measurement."], "values": {"unscreened_plasma_energy_of_free_electrons_eV": 4.47, "least_unscreened_plasma_energy_over_polarisations_eV": 1.84, "polarisation_of_plasmon_and_onset": "across c", "lowest_plasmon_eV": 13.49, "interband_onset_eV": null, "reflectance_percent": {"450 nm": 61, "550 nm": 59, "633 nm": 53, "650 nm": 52}, "permittivity_at_633_nm": {"ε1": 9.8, "ε2": 24}, "dip_in_reflectance": {"wavelength_nm": 720, "reflectance_percent": 51}, "interband_ε2": {"0.5 eV": 38, "0.75 eV": 24, "1 eV": 25, "1.25 eV": 18, "1.5 eV": 25, "2 eV": 25, "3 eV": 23, "5 eV": 5.7}, "colour_CIELAB": {"L*": 80, "a*": -1, "b*": -3, "C*": 3}, "sunlight_absorbed_by_an_opaque_piece_percent": 40, "daylight_through_a_10_nm_film_percent": 15, "width_of_hyperbolic_range_eV": 0.4, "absorption_of_a_small_sphere_in_water_um2_per_um3": {"400 to 700 nm": 9.5, "700 to 1350 nm": 5.7}, "mean_interband_ε2_from_800_to_2500_nm": 24}, "structure": {"cell": {"a": 4.245, "c": 11.009}, "sites": [["Ca", "2g", 0, 0.5, 0.2444], ["Au", "1a", 0, 0, 0], ["Ga", "1b", 0.5, 0.5, 0], ["Ga", "2g", 0, 0.5, 0.6399], ["Al", "1c", 0.5, 0.5, 0.5], ["Al", "1d", 0, 0, 0.5], ["Al", "2g", 0, 0.5, 0.8672]], "relaxed_in": "r²SCAN", "starting_structure": "a calculated one from the Alexandria database"}, "ground_state": {"method": "r²SCAN", "program": "dft", "energy_above_hull_meV_per_atom": 56, "magnetic_order": "none"}, "notes_on_the_results": {"notes": ["The free electrons' plasma energy is 4.47 eV (5.3 across c and 1.8 along c). The plasmon is given for light polarised across c, where the crystal conducts best. That polarisation's ε₁ first rises through zero at 1.42 eV, but with an ε₂ of 14 that is too damped to count as a plasmon. The lowest zero that is sharp, or has little loss, is the plasmon at 13.49 eV.", "Up to 8 eV, the mean ε₂ of the transitions between bands has a local peak of 31 at 2.2 eV. For light polarised across c, the ε₂ of the transitions between bands is already over 1 at 0.3 eV, the lowest energy that is looked at, so no onset is given. A clear window, in which it stays under 1 just above the plasmon, is looked for only where the plasmon lies under 5 eV.", "At 633 nm, depending on the polarisation, it reflects 50% across c and 59% along c, a contrast of 9 points.", "Between 0.5 and 5 eV, a small sphere of it in water absorbs with its most prominent peak at 1.36 eV, where its cross-section for each volume is 8.0 μm² per μm³ and ε is −2.8 + 13i for the polarisation that absorbs most. By 5 eV that cross-section has risen further, to 84. The sphere's plasmon needs ε₁ near −3.5 and a small ε₂.", "From 0.43 eV to 0.83 eV the crystal is hyperbolic: ε₁ is negative for one polarisation and positive for another, and in both larger in size than ε₂. The loss matters least at 0.60 eV, where ε is −73 + 47i across c and 31 + 17i along c. Its lower end is set by the positive ε₁, and just beyond it ε is 19 + 20i along c. Its upper end is set by the negative ε₁, and just beyond it ε is −30 + 30i across c."]}, "run_times": {"this_property": ["r²SCAN single point with independent-particle optics (10 atoms, 294 k-points, 147-point k-mesh for the optics, 114 bands, k·p interpolation between the k-points): 66 s on 4 vCPUs (Intel Xeon)."]}}